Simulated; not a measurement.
{"formula": "InP", "space_group": "F-43m", "property": "point defect", "of": {"defect": "interstitial Ag"}, "method": {"name": "DD-RSH-CAM supercell at one k-point, with the atoms relaxed from where r²SCAN+rVV10 left them after a search in PBEsol, and corrected for its size, with r²SCAN+rVV10's changes of energy in a larger supercell of 128 atoms", "program": "VASP 6.6.1, with our DFT code for the band gap and the permittivities, and pydefect 0.10.1 for the correction", "known_error": "Only four levels of V to Ni in semiconductors were checked, which were 0.5 eV from measured ones on average and up to 1.2; those tests had no larger supercell, no relaxation in the hybrid and no 4d or 5d guest. This method failed a later check on impurities of many sorts, though it would have passed without the cases in Ge. It missed 6 of 24 measured levels, and we allowed at most a fifth. With each missed one put at a band edge, it was off by 19% of the gap on average, and a guess of mid-gap by 28%. That leaves out 82 more, which it hadn't settled or hadn't been run for. Of the 17 in hosts other than Ge it missed 3, and was off by 14%, against that guess's 25%."}, "notes": ["Charges from +3 to −1 were calculated, in a supercell of 54 atoms whose images lie 12.5 Å apart. There, at one mean-value k-point, away from Γ, VASP relaxed 13 defect structures with PBEsol, and then, with r²SCAN+rVV10, the best at each charge that the defect held. A relaxation stops, often at its first step in the second functional, once it is predicted to gain under 4 meV more in the first or 8 meV in the second, and that gain is counted. One that runs out of steps may have up to 50 meV left. The size correction (after Kumagai and Oba) uses a static permittivity of 12.5.", "Where Ag has a partly filled d or f shell, its levels are less sure, since its starting structures and spins come from semilocal functionals, and a hybrid too can misplace such a shell.", "Only its likeliest places were calculated, so a lower one may have been missed. Only the nearest neighbours are listed, so longer bonds may be left out.", "A shallow level's depth isn't the hybrid's own, since the model takes its mass and permittivity from the study in r²SCAN."], "caution": "The crystal's structure or ground state is in some doubt; see the notes after the results.", "structure": {"cell": {"a": 5.886}, "sites": [["In", "4a", 0, 0, 0], ["P", "4c", 0.25, 0.25, 0.25]], "relaxed_in": "r²SCAN+rVV10", "starting_structure": "a measured one from the Crystallography Open Database"}, "values": {"host_band_gap_eV": 1.46, "stable_charges": [1, 0], "transition_levels": [{"charges": "+1/0", "above_valence_band_eV": 1.46, "below_conduction_band_eV": 0.0, "kind": "shallow donor"}]}, "ground_state": {"method": "r²SCAN+rVV10", "program": "our DFT code", "energy_above_hull_meV_per_atom": 0, "magnetic_order": "none"}, "notes_on_the_results": {"notes": ["VASP then relaxed the perfect cell and three of the defect's structures in DD-RSH-CAM, on the same lattice but without dispersion forces. The perfect cell's atoms hardly moved. The valence-band top is the perfect cell's highest level, moved by r²SCAN's step from its k-point to the true top, and the gap of 1.5 eV is DD-RSH-CAM's by our DFT code. DD-RSH-CAM's share of exact exchange falls from 100% at short range to 10% at long range, which is the inverse of the crystal's electronic permittivity, and is half way between at 0.4 Å.", "With r²SCAN+rVV10, VASP also relaxed the states that are stable or nearly so in a larger supercell, of 128 atoms whose images lie 16.6 Å apart, and corrected them likewise. That changed their energies by −0.02 eV at +1. DD-RSH-CAM wasn't run in that cell, and its energies at those charges are given the same changes.", "As the Fermi level rises through the gap, the defect's charge goes from +1 to 0. (+1/0) is shallow: no deeper state of its electron was found, and a hydrogen-like model with a calculated band mass of 0.097 free-electron masses binds it by under 0.01 eV. No negative state was found to be stable in the gap.", "Counting from the valence-band top, the study from r²SCAN+rVV10's energies, in HSE06's gap of 1.4 eV, has (+1/0) shallow, under 0.01 eV from the conduction-band bottom by a hydrogen-like model.", "At a charge of +1, it has 4 P at 2.59 to 2.62 Å and 6 In at 2.98 to 3.09 Å.", "In DD-RSH-CAM some of the charge is in a band at a charge of 0, so that state is left out.", "The defect's own relaxation in DD-RSH-CAM gained 0.01 eV at +1 and 0.01 eV at −1.", "These further numbers aren't settled. A state at a charge of 0 isn't counted, since some of the charge is in a band. If it is counted, then by DD-RSH-CAM's own states, at +1, 0 and −1, (+1/0) lies 0.75 eV inside the conduction band. The energy of so spread an electron depends on the cell. At its one k-point, the perfect crystal's lowest empty level lies 1.26 eV above the conduction-band bottom, and the electron gains up to 0.17 eV by exchange with itself.", "The functionals r²SCAN+rVV10, HSE06 and DD-RSH-CAM agree that this defect can turn positive (a donor level), and that it is stable at a charge of +1 and 0. A level counts here however deep it is, and needn't dope the crystal. The one level that can be compared is (+1/0): r²SCAN+rVV10, HSE06 and DD-RSH-CAM make it shallow by the same hydrogen-like model, and differ by 1% of the gap. These results aren't independent: each hybrid starts from r²SCAN+rVV10's structures and spins and tries no other charge, and r²SCAN+rVV10 takes HSE06's band edges.", "Across a series of dopants between the atoms in this crystal, r²SCAN+rVV10, HSE06 and DD-RSH-CAM agree on the trend of the levels that all three give as values. Among 13 dopants, 31 pairs of those levels have the same charges and lie at least 5% of the gap apart in some functional, and all three put 31 of these pairs in the same order. That leaves out any level that one of them doesn't settle, on which they may agree less. On whether a dopant can turn positive, negative, both or neither anywhere in the gap, they agree for 12 of the 13 whose stable charges all three give.", "The remaining notes are on the crystal's structure and ground state.", "At its size, the gap in r²SCAN+rVV10 is typically 20 to 40% too narrow, by our tests, and can be under half the real one."]}, "run_times": {"this_property": ["Our DFT code, r²SCAN DFPT permittivity and Born charges with their ground state (2 atoms, 432 k-points, 2,000-point k-mesh for the density and further k-points of its own for the field's response): 9 s on 4 vCPUs (Intel Xeon).", "Our DFT code, RPA@r²SCAN dielectric matrix at one q-point with its ground state (2 atoms, 2×2×2 k-mesh, 458 empty bands, 150 eV screening cutoff): 2 s on 4 vCPUs (AMD EPYC).", "Our DFT code, DD-RSH-CAM single point (2 atoms, 7×7×7 k-mesh): 8 s on 16 vCPUs (AMD EPYC).", "Our DFT code, DD-RSH-CAM's screened stand-in single point with band energies (2 atoms, 7×7×7 k-mesh, bands at 2 k-points): 17 s on 16 vCPUs (AMD EPYC).", "Our DFT code, r²SCAN single point, 2 runs (2 atoms): 2 s (6×6×6 k-mesh) and 3 s (9×9×9 k-mesh) on 4 vCPUs (Intel Xeon).", "Our DFT code, r²SCAN single point with band energies, 3 runs (2 atoms): from 4 s (7×7×7 k-mesh, bands at 4 k-points) to 7 s (6×6×6 k-mesh, bands at 45 k-points) on 4 vCPUs, summing to 17 s.", "Our DFT code, HSE06 single point with band energies (2 atoms, 7×7×7 k-mesh, bands at 2 k-points): 11 s on 16 vCPUs (AMD EPYC).", "Our DFT code, r²SCAN DFPT Γ-point phonons, permittivity and Born charges with their ground state (2 atoms, 432 k-points, 2,000-point k-mesh for the density and further k-points of its own for the field's response): 14 s on 4 vCPUs (AMD EPYC).", "pydefect, finite-size charge corrections, 22 runs: 2 to 3 s each on 4 vCPUs, summing to 54 s.", "Its runs, timed or not, include those on the perfect crystal, and the semilocal search for the defect's structures."]}}